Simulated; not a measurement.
{"subject": "Segregation of Cl to the coincidence interface of Rh(111) with Si-terminated 3C-SiC(111)", "series": ["Guests at the coincidence interface of Rh(111) with Si-terminated 3C-SiC(111), in which the guest changes", "Cl at the interfaces of Rh (fcc), in which the other material or the faces that meet changes"], "method": "Plane-wave PAW r²SCAN, at a cutoff of 450 eV, with no spin–orbit coupling, zero-point energy or entropy. The periodic cell has 156 sites and one guest for every 0.75 nm² of the interface, 9.3 Å from its images. Its size is fixed, and its second interface, whose atoms are held, is 15.2 Å away across the Rh. The learned potential PET-MAD proposed forms at the interface from 49 starts. r²SCAN relaxed 5 of those forms, mostly the likeliest to be lowest. The perfect crystal, in a cell of 108 sites, was searched likewise. The starts had the guest both on sites and in holes, and an atom that it replaces goes to the perfect crystal. A guest beside a vacancy wasn't tried, and a large one may lie lower there. Nor was it tried on the sites of the SiC or inside that, where it may lie lower. Relaxations ran to 0.015 eV/Å, looser than the program's default, on 6 k-points with a Gaussian smearing of 0.25 eV. Each energy is a single point on 33 k-points, at a smearing of 0.15 eV, with a search for lower electronic states, extrapolated to no smearing. In those the program solves a few k-points and interpolates to the rest, which isn't its default, and the search's trials take a coarser mesh. The other cells' meshes are about as dense. The other methods are such single points on r²SCAN's lowest structures, scaled to their own volume of Rh: PBEsol (390 eV, lengths × 0.9943) and RPBE (390 eV, lengths × 1.0142). Neighbours are an element's atoms up to 1.25 times as far as its nearest. A segregation energy is a form's energy less that of the guest's lowest form in the perfect crystal, so a negative one means that the interface binds it. Whether the guest would dissolve or precipitate isn't tested.", "known_errors": "In our tests on 6 cases at interfaces, twice the area moved the lowest segregation energy by 0.04 eV on average (8% of the mean size, and at most 0.11 eV), and the change in the work of separation by 0.07 eV on average (8% of the mean size, and at most 0.18 eV). Harder searches on other potentials found a form over 0.05 eV lower, in the bulk or at the interface, in none of 20 random cases, and on the faces in 4 of 20. None of those tests had a compound wire or SiO2. ", "lab_check": "Too few measurements could be compared to pass or fail our segregation energies at interfaces. Against the only one, a loosely measured enthalpy at Al's interface with Al₂O₃, r²SCAN bound the guest too weakly, by 57% of the measured size.", "clean_interface": {"method": "r²SCAN", "surface_cells_of_wire_and_partner": [4, 3], "angle_between_their_shortest_lattice_vectors_deg": 30.0, "wire_strain_percent": 0, "partner_principal_strains_percent": [0.7, 0.7], "wire_thickness_A": 15.2, "partner_thickness_A": 10.2, "wire_atoms_in_a_full_layer": 12, "wire_atoms_added_at_the_interface": 0, "wires_outer_layers": [{"atoms": 12, "spacing_from_the_partners_first_layer_A": 2.18}], "pairs_across_the_interface": {"Rh-C": {"shortest_A": 2.6, "within_2.62_A": {"pairs_per_nm2": 4.0, "mean_A": 2.6}}, "Rh-Si": {"shortest_A": 2.37, "within_3.04_A": {"pairs_per_nm2": 24.0, "mean_A": 2.56}}}, "work_of_separation_J_m2": 4.39, "work_of_parting_one_layer_within_the_wire_J_m2": 3.78, "found_by": "learned potentials' searches over translations and the number of the wire's atoms, with the lowest forms relaxed in r²SCAN. The orientation and termination were chosen, and the interface was kept sharp."}, "in_the_perfect_crystal": [{"form": "in place of Rh", "r²SCAN": {"site_without_the_guest": {"neighbours": "12 Rh at a mean 2.69 Å", "Voronoi_volume_A3": 13.7}, "guest_off_that_site_A": 0.48, "guest_to_neighbours_A": {"Rh": [2.37, 2.37, 2.41, 2.74, 2.74, 2.78, 2.78, 2.82, 2.82]}, "guest_Voronoi_volume_A3": 14.3, "largest_move_of_the_host_A": 0.08, "guest_Bader_charge_e": -0.4, "guest_Hirshfeld_moment_muB": 0.0}, "PBEsol": {"guest_Hirshfeld_moment_muB": 0.0}, "RPBE": {"guest_Hirshfeld_moment_muB": 0.0}}], "at_the_interface": [{"form": "in place of Rh, 0.7 Å from the plane (the roomiest site)", "such_places_per_nm2": 11.99, "r²SCAN": {"site_without_the_guest": {"neighbours": "1 Si at a mean 2.37 Å and 9 Rh at a mean 2.68 Å", "Voronoi_volume_A3": 14.1}, "guest_off_that_site_A": 0.66, "guest_to_neighbours_A": {"Si": [2.16], "Rh": [2.35, 2.49, 2.55, 2.88]}, "guest_Voronoi_volume_A3": 15.3, "largest_move_of_the_host_A": 0.31, "guest_Bader_charge_e": -0.68, "guest_Hirshfeld_moment_muB": 0.0, "segregation_energy_eV": -1.13}, "PBEsol": {"guest_Hirshfeld_moment_muB": 0.0}, "RPBE": {"guest_Hirshfeld_moment_muB": 0.0}}, {"form": "in place of Rh, 2.6 Å from the plane", "such_places_per_nm2": 11.99, "r²SCAN": {"site_without_the_guest": {"neighbours": "12 Rh at a mean 2.69 Å", "Voronoi_volume_A3": 13.8}, "guest_off_that_site_A": 0.87, "guest_to_neighbours_A": {"Rh": [2.3, 2.35, 2.35, 2.46, 2.46]}, "guest_Voronoi_volume_A3": 14.4, "largest_move_of_the_host_A": 0.44, "guest_Bader_charge_e": -0.4, "guest_Hirshfeld_moment_muB": 0.0, "segregation_energy_eV": -0.77}}, {"form": "in place of Rh, 1.3 Å from the plane", "such_places_per_nm2": 4.0, "r²SCAN": {"site_without_the_guest": {"neighbours": "1 C at a mean 2.60 Å, 9 Rh at a mean 2.72 Å and 3 Si at a mean 2.76 Å", "Voronoi_volume_A3": 14.1}, "guest_off_that_site_A": 0.62, "guest_to_neighbours_A": {"Rh": [2.32, 2.38, 2.41, 2.46, 2.7, 2.89], "Si": [2.96, 3.01, 3.36], "C": [3.01]}, "guest_Voronoi_volume_A3": 14.6, "largest_move_of_the_host_A": 0.12, "guest_Bader_charge_e": -0.41, "guest_Hirshfeld_moment_muB": 0.0, "segregation_energy_eV": -0.73}}, {"form": "in place of Rh, 3.3 Å from the plane (the tightest site)", "such_places_per_nm2": 4.0, "r²SCAN": {"site_without_the_guest": {"neighbours": "12 Rh at a mean 2.68 Å", "Voronoi_volume_A3": 13.6}, "guest_off_that_site_A": 0.47, "guest_to_neighbours_A": {"Rh": [2.38, 2.42, 2.44, 2.47, 2.72, 2.75, 2.79, 2.86]}, "guest_Voronoi_volume_A3": 14.1, "largest_move_of_the_host_A": 0.07, "guest_Bader_charge_e": -0.41, "guest_Hirshfeld_moment_muB": 0.0, "segregation_energy_eV": -0.34}}, {"form": "interstitial, 2.4 Å from the plane", "such_places_per_nm2": 4.0, "r²SCAN": {"nearest_site_of_the_clean_cell_A": 1.42, "guest_to_neighbours_A": {"Rh": [2.09, 2.12, 2.12, 2.12]}, "guest_Voronoi_volume_A3": 12.0, "largest_move_of_the_host_A": 0.67, "guest_Bader_charge_e": -0.37, "guest_Hirshfeld_moment_muB": 0.0, "segregation_energy_eV": 0.83}}], "lowest_form": {"segregation_energy_eV": {"r²SCAN": -1.13, "PBEsol": -0.94, "RPBE": -1.06}, "agreement": "The methods agree on the sign. In r²SCAN, PBEsol and RPBE the interface binds the guest. They span 0.19 eV, or 17% of the largest."}, "cohesion": {"method": "The cell is parted between its two materials by 13 Å of vacuum, with a dipole correction, and relaxed. The change in the work of separation is the guest's energy on the faces less that in its lowest form at the interface (Rice and Wang's measure), so a positive one strengthens it and a negative one embrittles it. This is ideal brittle parting, with no plasticity, and it matters only as far as the guest gathers there. r²SCAN relaxed 4 of the potential's forms on the faces. The two materials stay joined at the cell's second interface.", "lab_check": "This sort missed its lab check, of the sign of a guest's effect on adhesion. With the guest in the lowest form that counted on either face, r²SCAN (in some cases r²SCAN+rVV10) had the right sign in 12 of 13 cases where it lowers a measured adhesion, and in 6 of 11 where it raises one (3 of 11 before we found values on oxides' faces unsound, and stopped counting them). With the guest kept on the wire's face those were 9 of 13 and 9 of 11. Most of the measurements are loose, and a bare face can be far more reactive than a real one.", "doubts": ["Some of these results are doubtful; see the notes after them."], "with_the_guest_on_the_face_of_the_wire": {"form": "added, 1.9 Å beyond the outermost plane of the face of Rh", "r²SCAN": {"guest_to_neighbours_A": {"Rh": [2.43, 2.44, 2.44]}, "largest_move_of_the_host_A": 0.07, "guest_Bader_charge_e": -0.42, "guest_Hirshfeld_moment_muB": 0.01, "change_in_work_function_eV": -0.01, "segregation_energy_eV": -4.98}, "PBEsol": {"guest_Hirshfeld_moment_muB": 0.0}, "RPBE": {"guest_Hirshfeld_moment_muB": 0.0}, "change_in_work_of_separation_eV_per_guest": {"r²SCAN": -3.85, "PBEsol": -3.96, "RPBE": -3.67}, "at_this_coverage": {"r²SCAN": {"J_m2": -0.82, "percent_of_the_clean_work": -18.7}}, "agreement": "The methods agree on the sign. In r²SCAN, PBEsol and RPBE it lowers the work of this parting, which isn't the easiest. They span 0.29 eV, or 7% of the largest."}, "with_the_guest_on_the_face_of_the_other_material": {"form": "added, 2.1 Å beyond the outermost plane of the face of SiC", "r²SCAN": {"guest_to_neighbours_A": {"Si": [2.07]}, "largest_move_of_the_host_A": 0.01, "guest_Bader_charge_e": -0.8, "guest_Hirshfeld_moment_muB": 0.08, "change_in_work_function_eV": 0.11, "segregation_energy_eV": -6.11}, "PBEsol": {"guest_Hirshfeld_moment_muB": 0.09}, "RPBE": {"guest_Hirshfeld_moment_muB": 0.07}, "change_in_work_of_separation_eV_per_guest": {"r²SCAN": -4.97, "PBEsol": -5.02, "RPBE": -4.96}, "at_this_coverage": {"r²SCAN": {"J_m2": -1.06, "percent_of_the_clean_work": -24.2}}, "agreement": "The methods agree on the sign. In r²SCAN, PBEsol and RPBE it lowers the work of separation of the interface. They span 0.06 eV, or 1% of the largest."}, "notes_on_the_results": {"doubts": ["In r²SCAN, PBEsol and RPBE, on the faces, the cell without the guest is magnetic, and the guest can change its moments.", "The clean Rh parts more easily within itself, so this isn't where the joint would break, and its own atoms may also gain by staying on the other face."]}}, "structure": {"about": "The lowest form at the interface, relaxed in r²SCAN, in Å, from the guest outwards. The interface is normal to z.", "cell": [[8.062, 4.654, 0.0], [-8.062, 4.654, 0.0], [0.0, 0.0, 25.422]], "atoms": "Cl 0.00 0.00 0.00; Si 0.16 -0.24 2.14; Rh 1.18 -1.98 -0.42; Rh -1.60 -1.87 -0.38; Rh 2.47 0.49 -0.40; Rh -0.22 -1.10 -2.66; Rh -2.95 0.50 -0.40; C -1.63 -0.26 2.55; C 1.07 1.30 2.55; Rh 1.09 2.84 -0.40; Rh 1.11 1.25 -2.62; C 1.08 -1.83 2.46; Rh -1.58 1.25 -2.56; Rh -1.59 2.83 -0.31; Si -2.56 1.26 1.82; Si 0.23 2.86 1.82; Si -2.46 -1.83 1.83; Si 2.85 1.24 1.82; Rh 2.45 -1.09 -2.60; Si 0.15 -3.41 1.83; Si 2.92 -1.81 1.83; Rh -2.91 -1.08 -2.56; C -1.62 2.84 2.38; Rh -0.22 -4.19 -0.38; Rh 3.79 -1.88 -0.38; Rh -0.25 3.54 -2.56; Rh 1.10 -3.43 -2.62; C -1.62 -3.37 2.54; C 3.76 -0.27 2.54; Rh -1.57 -3.42 -2.60; Rh -4.26 -1.88 -0.31; Si -1.63 -0.27 4.42; Si 1.09 1.29 4.42; Rh 3.80 1.26 -2.58; Si 1.08 -1.84 4.40; Rh 1.12 -0.31 -4.78; Rh -1.58 -0.30 -4.76; Rh -4.26 1.25 -2.61; C -4.31 1.29 2.54; Rh -0.24 2.01 -4.77; Rh 5.15 0.46 -0.39; C -0.72 1.29 5.01; C -4.30 -1.82 2.40; C -0.71 -1.83 5.01; C 1.97 -0.28 5.01; Si -1.61 2.83 4.35; Rh -0.24 -2.64 -4.79; Si -5.22 -0.22 1.84; Rh -5.59 0.43 -0.39; Rh 2.46 2.03 -4.78; Si -1.61 -3.38 4.40; Si 3.76 -0.27 4.40; Si 5.52 -0.22 1.83; Rh 5.15 -1.09 -2.57; Rh -2.92 2.03 -4.77; Rh 2.45 -2.64 -4.78; C -3.42 -0.28 5.01; C 1.99 2.83 5.01; Rh 3.80 -0.30 -4.75; Rh -2.92 -2.64 -4.77; Rh -5.58 -1.09 -2.59; Si -4.30 1.28 4.41; C 1.97 -3.38 5.02; Si -4.30 -1.83 4.35; Rh -4.25 -0.31 -4.77; C 4.65 1.29 5.00; Rh -0.24 0.47 -6.96; Si -0.72 1.28 6.90; C 4.67 -1.83 5.00; Si -0.71 -1.83 6.90; Si 1.98 -0.28 6.90; Rh 1.10 -1.86 -6.96; Rh -1.58 -1.85 -6.96; Rh 2.45 0.47 -6.96; C -6.99 -0.26 2.54; C 0.18 -0.27 7.51; Rh -2.93 0.47 -6.96; Rh 1.10 2.80 -6.96; Rh -1.58 2.80 -6.96; Si -3.40 -0.29 6.90; Si 1.99 2.83 6.90; Si 1.97 -3.38 6.91; C -2.51 1.26 7.51; C 0.20 2.82 7.51; Rh 6.49 -0.32 -4.77; Rh -0.24 -4.18 -6.95; C -2.49 -1.83 7.51; Rh 3.80 -1.85 -6.95; C 2.87 1.26 7.51; C 0.18 -3.40 7.51; C 2.89 -1.83 7.51; Si -6.99 -0.27 4.41; Rh -4.27 -1.86 -6.95; Si 4.66 1.28 6.90; Rh -6.95 -0.32 -4.76; Si 4.67 -1.83 6.89; Rh 5.13 0.47 -6.96; C 7.34 -0.29 5.00; Rh -5.61 0.47 -6.96; C -5.19 -0.27 7.52; Rh -0.25 -1.07 -9.16; Rh 1.10 1.25 -9.13; C 5.55 -0.27 7.51; Rh -1.59 1.25 -9.16; Si 0.20 -0.29 9.41; Rh 2.44 -1.07 -9.15; Rh -2.93 -1.07 -9.15; Si -2.49 1.27 9.41; Si 0.19 2.81 9.41; Rh 1.10 -3.40 -9.16; Rh -0.24 3.58 -9.16; Rh -1.59 -3.40 -9.13; Si -2.50 -1.84 9.41; Si 2.88 1.27 9.41; Rh 3.79 1.25 -9.16; Si 0.19 -3.39 9.41; Si 2.87 -1.84 9.41; Si 7.35 -0.29 6.89; C 1.09 -1.84 9.90; Rh -4.28 1.25 -9.13; C -1.60 -0.29 10.04; C 1.09 1.26 10.05; C -1.60 2.82 9.90; Rh 5.13 -1.07 -9.16; C 3.77 -0.29 10.04; C -1.60 -3.39 10.05; Si -5.18 -0.29 9.41; Rh -5.62 -1.07 -9.16; Si 5.57 -0.29 9.41; C -4.29 -1.84 9.90; C -4.29 1.26 10.05; Rh 1.09 -0.28 -11.32; Rh -1.59 -0.29 -11.38; Rh -0.24 2.03 -11.32; Rh -0.26 -2.63 -11.32; Rh 2.43 2.02 -11.32; Rh -2.95 2.02 -11.32; Rh 2.45 -2.62 -11.32; Rh -0.26 0.47 11.90; Rh -2.92 -2.62 -11.32; Rh 3.78 -0.29 -11.38; Rh -4.29 -0.28 -11.32; Rh -1.61 -1.83 11.90; Rh 1.09 -1.84 11.96; Rh 2.45 0.49 11.90; C -6.97 -0.29 10.04; Rh -2.93 0.49 11.90; Rh 1.08 2.83 11.90; Rh -1.60 2.82 11.96; Rh -0.24 -4.16 11.90; Rh 3.76 -1.83 11.90; Rh -4.29 -1.84 11.96; Rh 5.11 0.47 11.90; Rh 6.46 -0.28 -11.32; Rh -5.64 0.47 11.90; Rh -6.97 -0.29 -11.38"}, "run_times": ["relaxations with the learned potential PET-MAD, which propose the guest's sites, 3 runs (108 to 156 atoms): 111 to 249 s each on 16 vCPUs (AMD EPYC, Intel Xeon).", "r²SCAN relaxation, 12 runs (108 to 157 atoms): 100 to 590 s each on 8 vCPUs (AMD EPYC, Intel Xeon).", "r²SCAN single point, with a search for lower electronic states, in the DFT code, 4 runs (108 to 157 atoms): 33 to 193 s each on one H200.", "r²SCAN single point, with a search for lower electronic states, in the DFT code (108 atoms): 35 s on one H100.", "PBEsol stresses of the perfect crystal, for its lattice, in the DFT code (1 atoms): 6 s on 16 vCPUs (AMD EPYC).", "PBEsol single point, with a search for lower electronic states, in the DFT code, 7 runs (108 to 157 atoms): 20 to 60 s each on one H200.", "RPBE stresses of the perfect crystal, for its lattice, in the DFT code (1 atoms): 5 s on 16 vCPUs (AMD EPYC).", "RPBE single point, with a search for lower electronic states, in the DFT code (108 atoms): 22 s on one H100.", "RPBE single point, with a search for lower electronic states, in the DFT code, 6 runs (108 to 157 atoms): 19 to 51 s each on one H200.", "r²SCAN single point, with a search for lower electronic states, in the DFT code, 6 runs (156 to 157 atoms): 579 to 1,013 s each on 16 vCPUs (AMD EPYC).", "r²SCAN relaxation, 4 runs (156 to 157 atoms): 33 to 37 s each on one H200.", "r²SCAN relaxation, 2 runs (156 to 157 atoms): 822 to 2,954 s each on 16 vCPUs (AMD EPYC, Intel Xeon).", "r²SCAN single point, with a search for lower electronic states, in the DFT code (157 atoms): 1,319 s on 32 vCPUs (Intel Xeon).", "PBEsol single point, with a search for lower electronic states, in the DFT code (157 atoms): 1,359 s on 32 vCPUs (AMD EPYC).", "RPBE single point, with a search for lower electronic states, in the DFT code (157 atoms): 1,244 s on 32 vCPUs (AMD EPYC)."]}